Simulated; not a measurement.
{"formula": "C10H10Cl2HgN6O2", "space_group": "P-1", "property": "band gap under pressure", "method": {"name": "r²SCAN+rVV10, from cells of slightly less and more volume with the shape and atoms relaxed, at 0 K", "program": "dft", "known_error": "In our tests of r²SCAN on nine mostly stiff crystals without moments, the gap's dE/d ln V was on average 1.0 eV from the measured one and its dE/dP 7 meV per GPa, though a soft crystal's error per GPa can be many times that."}, "notes": ["Its molecules, chains or layers are only weakly bound to one another, so the modulus, and any slope per GPa, is rough.", "The slopes leave out spin–orbit coupling, which can change them.", "The remaining notes are on the crystal's structure and ground state.", "The gap in r²SCAN+rVV10 is typically 20 to 30% too narrow, by our tests."], "caution": "Some of these results are doubtful; see the notes after them.", "values": {"gap_slope_with_pressure_meV_per_GPa": null, "gap_slope_with_log_volume_eV": null, "least_direct_gap_slope_with_log_volume_eV": null, "hydrostatic_bulk_modulus_GPa": 14.5}, "structure": {"cell": {"a": 3.727, "b": 6.346, "c": 14.454, "alpha": 101.48, "beta": 91.63, "gamma": 97.8}, "sites": [["Hg", "1a", 0, 0, 0], ["C", "2i", 0.0951, 0.5761, 0.8101], ["C", "2i", 0.0966, 0.4751, 0.7151], ["C", "2i", 0.125, 0.138, 0.2341], ["C", "2i", 0.1304, 0.2421, 0.3284], ["C", "2i", 0.282, 0.1357, 0.4014], ["O", "2i", 0.4168, 0.9667, 0.3744], ["N", "2i", 0.0135, 0.2297, 0.1655], ["N", "2i", 0.0152, 0.4344, 0.3543], ["N", "2i", 0.2727, 0.2319, 0.4914], ["H", "2i", 0.1842, 0.5022, 0.8667], ["H", "2i", 0.153, 0.3664, 0.5113], ["H", "2i", 0.1905, 0.3185, 0.6953], ["H", "2i", 0.2156, -0.0191, 0.2138], ["H", "2i", 0.3833, 0.1634, 0.5421], ["Cl", "2i", 0.3984, 0.7581, 0.0572]], "relaxed_in": "r²SCAN+rVV10", "starting_structure": "a measured one from the Crystallography Open Database"}, "ground_state": {"method": "r²SCAN+rVV10", "program": "dft", "energy_above_hull_meV_per_atom": 217, "band_gap_eV": 2.52, "band_gap_with_spin_orbit_eV": 2.48, "magnetic_order": "none"}, "notes_on_the_results": {"notes": ["With 2% less and more volume (steps of 0.02 in ln V), and the shape and atoms relaxed, the pressure changes by +0.32 and −0.26 GPa, which is a bulk modulus of 14.5 GPa. Each 1% of volume changes a by 0.37%, b by 0.23% and c by 0.36%, and the angles too.", "The r²SCAN+rVV10 gap changes by −61 meV when squeezed and by +72 meV when stretched. Those make no single slope. The squeezed side alone gives a dE/d ln V of 3.05 eV and the stretched side 3.58, and neither counts as a result.", "The least direct gap changes by −63 meV when squeezed and by +74 meV when stretched. Those make no single slope. The squeezed side alone gives a dE/d ln V of 3.16 eV and the stretched side 3.72, and neither counts as a result.", "The remaining notes are on the crystal's structure and ground state.", "Its volume ends 7% smaller than in the measured structure from which it began. The calculation leaves out thermal and zero-point expansion."]}, "run_times": {"this_property": ["r²SCAN+rVV10 relaxation in a fixed cell, 11 runs (31 atoms, 120 k-points): from 16 s (4 steps) to 56 s (9 steps) on 16 vCPUs, summing to 6.2 min.", "r²SCAN+rVV10 single point with band energies, 3 runs (31 atoms, 32 k-points, bands at 65 k-points): 8 s each on 16 vCPUs (AMD EPYC), summing to 24 s.", "Together these used 1.8 vCPU-hours."]}}